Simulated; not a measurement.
{"material": "amorphous SiO₂/largely crystalline HfO₂ with an oxide layer of 75% P and 25% Ta", "family": "dipole layers between amorphous silica and largely crystalline hafnia", "design": {"dopant": "Ta", "codopant": "P", "share": 75}, "added_cations_1e14_per_cm2": {"P": 5.44, "Ta": 1.81}, "method": "Learned potentials made this structure. NEP89 quenched the two films, and PET-MAD relaxed them, and then, with every mass set to 25 u, melted the middle of the stack at 5000 K, held it at 3200 K for 4.5 ps, cooled it to 1400 K in 9 ps and then to 100 K, and relaxed it. r²SCAN at 500 eV (PAW, Γ point, dipole correction) then relaxed it for up to 12 steps, towards 0.12 eV/Å. Atoms tagged 0 stayed where the potentials put them, and those tagged 2 moved as one body. The undoped stacks' and crystalline oxides' values were calculated beforehand in the DFT code, with the same PAW files. A threshold shift is the vacuum step of a blank, which is the same stack with a layer of HfO₂, less this stack's. In trials with P alone, no chain of bonds joined the silica to the hafnia in 3 of 16 cells. The shift of such a cell is that of two separate faces with the oxide between them, and not of a bonded gate stack.", "check_against_measurements": "This method missed its check: for six elements, differences between mean shifts were 0.32 V off, where 0.25 was allowed and predicting no change gives 0.44. That supports a large change's direction, and not its size. The other quantities are unchecked.", "limits": "There is no silicon channel, gate metal or fixed charge, and the layer was put at the interface by hand. The potentials have no explicit long-range electrostatics. PET-MAD's energies favour large dipoles more than r²SCAN's do, so it probably exaggerates differences between layers. The slab's free faces can set its gap. The melt's height is fixed by an assumed volume for each oxide, which the added thickness mostly repeats.", "note": "This is one small glass. Its step scatters from glass to glass by 0.6 to 1.2 V, depending on the layer, so only the mean of many is a prediction. A state's shares are as the DFT code divides it among the atoms, and another division would give other shares.", "zero_of_the_shifts": "The blank only adds HfO₂ to HfO₂, which should shift nothing, yet its vacuum step lies 0.26 ± 0.05 V from that of the stack with no layer, for an unknown cause. So the zero of these shifts is unsure by about that much, and those from the blank were mostly more negative than the measured ones.", "r2SCAN": {"vacuum_step_hafnia_less_silica_eV": -1.565, "slab_gap_eV": 3.531, "highest_filled_state_shares": {"O": 0.94, "Si": 0.0, "Hf": 0.01, "P": 0.04, "Ta": 0.01}, "lowest_empty_state_shares": {"O": 0.34, "Si": 0.0, "Hf": 0.06, "P": 0.02, "Ta": 0.57}, "threshold_shift_V": -0.043, "largest_force_left_eV_per_angstrom": 0.894, "dopants": {"P": {"effective_coordination_number": 3.92, "oxygen_bond_angstrom": 1.537, "share_of_its_oxygens_on_Si": 0.09, "share_of_its_oxygens_on_Hf": 0.65}, "Ta": {"effective_coordination_number": 5.05, "oxygen_bond_angstrom": 1.936, "share_of_its_oxygens_on_Si": 0.1, "share_of_its_oxygens_on_Hf": 0.6}}, "Si_O_Si_bridges": 46, "oxygens_on_one_Si": 4, "O_O_bonds": 0}, "structure_from_the_learned_potentials": {"cell_angstrom": [10.5, 10.5, 30.0], "elements": "O O O Si O Si O Si O O O Si Si O Si O Si O O Si O O O Si Si O O O Si Si O Si O Si O Si O Si O Si O O Si O Si O O O O Si O O O O O O O O O O Si O Si O Si O O O O O Si O Hf Hf O Hf O O O O O O Hf O Hf Hf O Hf O Hf O O O O O Hf Hf Hf O O Hf O Hf O O O O Hf Hf O O O Hf O O O Hf O O Hf O O O Hf O O O O O O Hf O Hf O O O Hf O O Hf O O Hf O O O P O O O O O O Ta O O O O P P O P O P O O O O O P Ta O", "tags": "1110100110100011111010010000001110010101011001001011010100111100100011102221121221221211112211121112121211212121221211222122212121112122121212211111111111111111111111111111", "positions_angstrom": [[2.535, 5.87, 9.824], [4.012, 2.212, 11.203], [4.324, 0.236, 9.577], [3.048, 6.274, 8.355], [5.988, 6.237, 9.876], [3.704, 4.766, 5.89], [3.866, 1.414, 7.4], [4.261, 0.645, 11.136], [4.803, 1.031, 14.682], [5.513, 8.206, 5.275], [7.299, 5.55, 12.039], [8.765, 9.824, 6.208], [5.03, 0.634, 8.217], [2.208, 0.648, 5.451], [2.316, 9.176, 11.509], [5.616, 10.449, 11.689], [5.7, 7.482, 8.892], [8.204, 10.188, 11.322], [8.364, 1.643, 9.717], [8.962, 6.721, 6.399], [2.397, 7.008, 14.25], [8.94, 5.704, 7.679], [10.147, 10.12, 5.363], [2.155, 5.118, 11.198], [7.987, 1.631, 8.194], [7.657, 6.452, 5.428], [0.04, 3.918, 8.836], [5.44, 9.821, 7.325], [5.764, 9.775, 5.718], [8.961, 4.293, 8.475], [2.927, 0.114, 11.886], [6.766, 9.418, 11.171], [1.353, 1.473, 9.096], [3.611, 1.467, 5.8], [2.461, 5.691, 5.287], [7.808, 6.945, 12.634], [8.666, 0.412, 7.397], [0.318, 7.313, 12.675], [1.766, 6.825, 7.534], [1.104, 10.325, 9.015], [6.324, 6.992, 7.472], [8.068, 4.516, 9.776], [4.585, 3.548, 11.862], [6.371, 1.542, 8.267], [6.106, 6.777, 5.867], [0.863, 2.718, 17.085], [8.414, 3.063, 7.545], [5.112, 5.533, 5.464], [2.068, 9.308, 9.895], [1.471, 6.856, 5.925], [6.358, 8.788, 9.679], [0.919, 8.732, 12.153], [4.819, 0.511, 5.123], [3.537, 4.77, 11.978], [8.879, 8.308, 6.804], [5.806, 3.854, 10.871], [3.632, 4.993, 7.51], [3.628, 3.132, 5.477], [4.929, 7.348, 14.104], [10.304, 1.825, 11.087], [9.275, 0.641, 10.577], [6.868, 8.164, 12.157], [1.202, 9.896, 5.87], [1.726, 8.403, 5.39], [6.808, 5.063, 10.601], [1.096, 9.805, 7.474], [4.09, 7.516, 8.553], [7.354, 10.024, 5.391], [1.144, 6.044, 12.075], [1.552, 3.659, 10.861], [0.638, 2.723, 9.934], [10.402, 6.494, 5.657], [4.192, 9.369, 24.443], [9.449, 9.364, 24.455], [5.339, 0.616, 24.877], [0.356, 7.446, 19.114], [1.72, 3.849, 21.143], [0.412, 2.364, 23.058], [3.448, 8.216, 12.296], [5.664, 5.868, 23.058], [5.335, 4.119, 24.872], [1.434, 5.98, 19.821], [4.188, 5.866, 24.442], [8.195, 2.364, 22.872], [4.476, 9.361, 19.64], [1.53, 0.616, 23.34], [7.031, 4.127, 21.288], [7.245, 9.994, 17.344], [3.661, 5.688, 18.532], [7.972, 5.896, 20.829], [0.415, 9.366, 23.06], [8.19, 5.868, 22.871], [0.98, 0.25, 18.824], [0.383, 7.886, 17.202], [5.687, 0.806, 17.161], [1.525, 7.615, 23.336], [6.74, 2.66, 17.322], [3.35, 2.373, 20.796], [6.435, 9.298, 19.155], [2.899, 0.621, 24.816], [10.03, 1.084, 17.659], [0.092, 7.61, 24.87], [3.347, 5.756, 20.617], [5.334, 7.616, 24.874], [4.335, 4.061, 20.803], [7.306, 0.631, 21.234], [8.153, 0.616, 24.834], [6.301, 7.111, 15.559], [4.189, 2.366, 24.445], [4.272, 0.67, 20.377], [2.938, 5.863, 22.853], [4.012, 7.608, 20.5], [1.526, 4.114, 23.338], [2.944, 9.377, 22.855], [7.012, 2.27, 19.218], [5.67, 9.369, 23.063], [8.156, 2.5, 20.716], [7.952, 6.558, 16.836], [2.895, 4.117, 24.811], [9.447, 2.362, 24.455], [0.41, 5.863, 23.055], [3.689, 9.54, 17.834], [8.149, 7.617, 24.828], [6.78, 4.117, 23.354], [0.092, 4.113, 24.872], [9.49, 4.444, 20.794], [2.942, 2.364, 22.854], [5.145, 3.769, 17.997], [2.896, 7.618, 24.805], [9.903, 10.4, 20.845], [8.052, 9.377, 20.592], [0.187, 10.462, 16.02], [9.444, 5.862, 24.454], [8.26, 4.054, 17.064], [8.149, 4.115, 24.828], [8.199, 9.374, 22.872], [0.442, 4.045, 19.601], [0.096, 0.613, 24.875], [9.251, 7.522, 20.194], [6.784, 0.617, 23.357], [9.861, 5.548, 18.262], [5.669, 2.366, 23.064], [6.779, 7.617, 23.355], [3.018, 4.026, 16.745], [3.022, 1.461, 16.725], [4.993, 3.184, 13.376], [0.818, 10.333, 20.288], [7.65, 6.806, 14.219], [1.314, 8.848, 20.289], [2.465, 2.82, 18.882], [7.046, 1.644, 13.669], [5.739, 8.952, 16.215], [9.317, 7.154, 12.097], [4.258, 10.35, 16.16], [9.801, 2.368, 19.318], [10.46, 7.686, 14.25], [8.298, 8.953, 15.923], [1.685, 0.768, 21.15], [5.822, 2.183, 14.265], [8.374, 5.413, 17.733], [5.976, 3.06, 15.517], [2.377, 2.678, 17.33], [8.881, 9.948, 18.566], [4.27, 4.854, 17.433], [10.143, 10.104, 9.684], [3.45, 9.232, 14.76], [6.996, 7.65, 21.257], [4.975, 5.732, 16.41], [7.425, 5.475, 18.939], [3.512, 7.887, 13.871], [10.119, 8.724, 15.752], [8.215, 1.253, 16.832]]}, "structure_after_r2SCAN": {"cell_angstrom": [10.5, 10.5, 30.0], "elements": "O O O Si O Si O Si O O O Si Si O Si O Si O O Si O O O Si Si O O O Si Si O Si O Si O Si O Si O Si O O Si O Si O O O O Si O O O O O O O O O O Si O Si O Si O O O O O Si O Hf Hf O Hf O O O O O O Hf O Hf Hf O Hf O Hf O O O O O Hf Hf Hf O O Hf O Hf O O O O Hf Hf O O O Hf O O O Hf O O Hf O O O Hf O O O O O O Hf O Hf O O O Hf O O Hf O O Hf O O O P O O O O O O Ta O O O O P P O P O P O O O O O P Ta O", "tags": "1110100110100011111010010000001110010101011001001011010100111100100011102221121221221211112211121112121211212121221211222122212121112122121212211111111111111111111111111111", "positions_angstrom": [[2.622, 5.849, 9.848], [4.173, 2.075, 11.794], [4.391, 0.427, 9.664], [3.048, 6.274, 8.355], [5.974, 6.193, 9.852], [3.704, 4.766, 5.89], [3.866, 1.414, 7.4], [4.338, 0.584, 11.272], [5.585, 1.176, 14.609], [5.513, 8.206, 5.275], [7.238, 5.438, 12.001], [8.765, 9.824, 6.208], [5.03, 0.634, 8.217], [2.208, 0.648, 5.451], [2.379, 9.075, 11.468], [5.628, 10.238, 11.75], [5.694, 7.453, 8.887], [8.236, 10.133, 11.276], [8.383, 1.617, 9.71], [8.962, 6.721, 6.399], [2.527, 7.702, 14.627], [8.94, 5.704, 7.679], [10.147, 10.12, 5.363], [2.289, 5.008, 11.183], [7.987, 1.631, 8.194], [7.657, 6.452, 5.428], [0.04, 3.918, 8.836], [5.44, 9.821, 7.325], [5.764, 9.775, 5.718], [8.961, 4.293, 8.475], [2.942, 0.012, 11.886], [6.824, 9.329, 11.152], [1.38, 1.453, 9.059], [3.611, 1.467, 5.8], [2.461, 5.691, 5.287], [7.918, 6.801, 12.48], [8.666, 0.412, 7.397], [0.344, 7.129, 12.526], [1.766, 6.825, 7.534], [1.146, 10.306, 9.014], [6.324, 6.992, 7.472], [8.044, 4.471, 9.762], [4.745, 3.543, 12.044], [6.371, 1.542, 8.267], [6.106, 6.777, 5.867], [1.561, 2.535, 16.938], [8.414, 3.063, 7.545], [5.112, 5.533, 5.464], [2.149, 9.281, 9.854], [1.471, 6.856, 5.925], [6.364, 8.75, 9.662], [0.99, 8.546, 12.047], [4.819, 0.511, 5.123], [3.611, 4.693, 12.065], [8.879, 8.308, 6.804], [5.71, 3.782, 10.767], [3.632, 4.993, 7.51], [3.628, 3.132, 5.477], [5.033, 7.257, 14.19], [10.333, 1.837, 11.06], [9.302, 0.637, 10.577], [6.987, 8.056, 12.105], [1.202, 9.896, 5.87], [1.726, 8.403, 5.39], [6.751, 4.976, 10.549], [1.096, 9.805, 7.474], [4.09, 7.516, 8.553], [7.354, 10.024, 5.391], [1.28, 5.887, 12.096], [1.708, 3.567, 10.767], [0.675, 2.703, 9.894], [10.402, 6.494, 5.657], [4.981, 9.241, 24.337], [10.238, 9.236, 24.349], [6.128, 0.488, 24.771], [1.071, 7.311, 19.008], [2.476, 3.743, 21.027], [1.202, 2.236, 22.952], [3.538, 8.154, 12.348], [6.454, 5.74, 22.952], [6.124, 3.99, 24.766], [2.183, 5.832, 19.626], [4.977, 5.737, 24.336], [8.984, 2.236, 22.766], [5.244, 9.222, 19.471], [2.319, 0.488, 23.234], [7.805, 3.99, 21.188], [8.088, 9.798, 17.18], [4.472, 5.422, 18.454], [8.706, 5.774, 20.716], [1.205, 9.237, 22.954], [8.979, 5.739, 22.765], [1.775, 0.07, 18.75], [1.163, 7.725, 17.114], [6.544, 0.701, 17.021], [2.314, 7.486, 23.23], [7.597, 2.529, 17.106], [4.098, 2.227, 20.678], [7.197, 9.147, 18.996], [3.688, 0.492, 24.709], [10.854, 0.834, 17.506], [0.881, 7.482, 24.764], [4.082, 5.593, 20.491], [6.124, 7.488, 24.767], [5.081, 3.906, 20.688], [8.064, 0.51, 21.103], [8.942, 0.488, 24.727], [6.676, 6.969, 15.45], [4.979, 2.237, 24.338], [5.005, 0.525, 20.222], [3.727, 5.734, 22.747], [4.729, 7.455, 20.3], [2.315, 3.986, 23.231], [3.733, 9.248, 22.749], [7.844, 2.24, 19.026], [6.459, 9.241, 22.957], [8.926, 2.366, 20.57], [8.39, 6.528, 16.754], [3.684, 3.989, 24.705], [10.236, 2.233, 24.348], [1.199, 5.735, 22.948], [4.535, 9.436, 17.642], [8.939, 7.488, 24.722], [7.569, 3.988, 23.248], [0.881, 3.985, 24.766], [10.234, 4.323, 20.669], [3.732, 2.235, 22.748], [5.83, 3.447, 17.69], [3.685, 7.49, 24.699], [10.667, 10.27, 20.758], [8.807, 9.244, 20.471], [1.092, 10.298, 15.896], [10.233, 5.734, 24.348], [8.95, 4.064, 16.923], [8.938, 3.987, 24.722], [8.988, 9.245, 22.766], [1.168, 3.916, 19.486], [0.885, 0.485, 24.769], [9.99, 7.404, 20.135], [7.574, 0.489, 23.251], [10.447, 5.556, 18.155], [6.458, 2.238, 22.958], [7.569, 7.489, 23.249], [3.632, 3.89, 16.641], [3.781, 1.35, 16.671], [5.42, 3.491, 13.536], [1.582, 10.169, 20.215], [7.931, 6.686, 14.076], [2.054, 8.681, 20.237], [3.145, 2.688, 18.781], [7.304, 1.908, 12.868], [6.52, 8.918, 15.954], [9.391, 6.95, 11.838], [5.07, 10.413, 16.035], [10.595, 2.216, 19.194], [10.594, 7.305, 14.108], [9.325, 8.872, 15.89], [2.447, 0.621, 21.062], [6.454, 2.348, 13.978], [8.96, 5.409, 17.622], [7.146, 2.99, 15.185], [3.049, 2.534, 17.239], [9.649, 9.803, 18.5], [4.948, 4.595, 17.296], [10.206, 10.093, 9.723], [4.156, 9.526, 14.537], [7.733, 7.528, 21.157], [5.552, 5.479, 16.232], [8.041, 5.386, 18.857], [3.797, 8.124, 13.924], [11.111, 8.514, 15.542], [9.038, 1.084, 16.706]]}, "run_times": ["melt and quench of 2 cells with the learned potential PET-MAD, 64 runs (172 atoms): 2,113 to 5,304 s each on 4 vCPUs (AMD EPYC, Intel Xeon).", "r²SCAN relaxation, 128 runs (172 atoms): 117 to 1,075 s each on 16 vCPUs (AMD EPYC, Intel Xeon).", "HSE06 single point, 4 runs (172 atoms): 440 to 732 s each on 16 vCPUs (AMD EPYC, Intel Xeon)."]}